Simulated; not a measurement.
{"formula": "PdSeBr2", "space_group": "P-1", "property": "orbital make-up of the electronic states", "method": {"name": "r²SCAN+rVV10, with Löwdin's projections of the states", "program": "our DFT code", "known_error": "In our tests on 61 crystals, our DFT code and VASP agreed within 0.05 eV on a centre and 1 point on a share nine times in ten, but another choice of orbitals often changes a share by 10 to 60% of itself, and typically moves a centre by 0.1 eV, or by 0.3 for an early metal's d and 0.7 for a metal's p."}, "notes": ["Our DFT code projects the states on free atoms' orbitals, made orthogonal by Löwdin's method, and our own script averages over energy, so counts and shares are approximate.", "A shell's centre is the mean energy of the middle 80% of its filled states, over all its element's atoms, and its marks are the means around their 10% and 90% points. Its count includes its share of the bonds, so a formally empty shell has one too.", "Energies are from the valence-band top, and states are counted down to −12 eV, or −17 for Se 4p and Br 4p. A shell may have gaps between its marks, so its centre is a mean and needn't be a level. Weight in a distant band can pull a mark far out, and the centre too.", "The shares of the highest filled and the lowest empty state are means over any states that are degenerate with them. Those within 0.3 eV can differ, since a flatter band nearby can outweigh that state.", "The rest of the states lies in shells that aren't named, such as most elements' outer s, or in no orbital, as between the atoms. Most metals' empty p shells aren't projected on, so their neighbours' counts and shares take in part of that weight.", "These states are calculated without spin–orbit coupling, which would split Br 4p and Se 4p."], "caution": "The crystal's structure or ground state is in some doubt; see the notes after the results.", "values": {"filled_shells": {"Pd 4d": {"electrons_per_atom": 8.9, "centre_eV": -2.36, "lower_mark_eV": -4.7, "upper_mark_eV": -0.7}, "Se 4p": {"electrons_per_atom": 3.9, "centre_eV": -3.71, "lower_mark_eV": -5.9, "upper_mark_eV": -0.6}, "Br 4p": {"electrons_per_atom": 5.2, "centre_eV": -2.47, "lower_mark_eV": -4.9, "upper_mark_eV": -0.7}}, "shares_within_0.3_eV_of_the_valence_band_top_percent": {"Br 4p": 37, "Pd 4d": 36, "Se 4p": 21, "the rest": 6}, "shares_within_0.3_eV_of_the_conduction_band_bottom_percent": {"Se 4p": 36, "Pd 4d": 31, "Br 4p": 27, "the rest": 6}, "shares_of_the_highest_filled_state_percent": {"Br 4p": 42, "Pd 4d": 32, "Se 4p": 22, "the rest": 5}, "shares_of_the_lowest_empty_state_percent": {"Se 4p": 34, "Pd 4d": 30, "Br 4p": 27, "the rest": 9}}, "structure": {"cell": {"a": 4.019, "b": 6.687, "c": 8.222, "alpha": 69.68, "beta": 80.46, "gamma": 81.23}, "sites": [["Pd", "2i", 0.2401, 0.2447, -0.002], ["Se", "2i", 0.3447, 0.0034, 0.8313], ["Br", "2i", 0.1385, 0.467, 0.199], ["Br", "2i", 0.3225, 0.7965, 0.4277]], "relaxed_in": "r²SCAN+rVV10", "starting_structure": "a calculated one, made by putting other elements into a structure from the Materials Project or the Crystallography Open Database and relaxing it with the learned potential PET-OMat"}, "ground_state": {"method": "r²SCAN+rVV10", "program": "our DFT code", "energy_above_hull_meV_per_atom": 8, "magnetic_order": "none"}, "notes_on_the_results": {"notes": ["The remaining notes are on the crystal's structure and ground state.", "In our tests on compounds of Rh, Ir, Pd, Pt or Au with oxygen or a halogen, so narrow a gap in r²SCAN+rVV10 was typically 45 to 65% narrower than HSE06's, which may itself be too wide."]}, "run_times": {"this_property": ["Our DFT code, r²SCAN+rVV10 single point with density of states (8 atoms, 112 k-points, 1,008-point k-mesh for the density of states): 19 s on 16 vCPUs (AMD EPYC)."]}}